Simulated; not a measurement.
{"formula": "CrPt6Ag", "space_group": "P4/mmm", "property": "plasma frequency and Fermi velocity", "method": {"name": "r²SCAN", "program": "The DFT code and BoltzTraP2 26.3.1", "known_error": "In our tests on 28 metals, its plasma frequencies missed the measured ones by 13% in the median and were mostly too high, most of all in the magnets Fe and FeSn, at 1.7 and 2.6 times the measured."}, "notes": ["BoltzTraP2 interpolated the bands from 1377 irreducible k-points. The sums over the Fermi surface are at 300 K, without spin–orbit coupling. The plasma frequency is Drude's, unscreened. All electrons are taken to have one mean free path λ, which isn't calculated. Correlations that make electrons heavier are left out.", "These are the figures of the magnetic order that is given, and can change much with that order.", "The remaining notes are on the crystal's structure and ground state.", "r²SCAN puts the magnetic metals Cr, Fe and Co too low in energy beside many of their compounds, so one that has been made can seem unstable, most of all where that element is among its competing phases.", "r²SCAN can give a metal moments that are too large, or that the real one lacks, and can choose the wrong order."], "values": {"plasma_frequency_eV": 4.38, "rms_fermi_velocity_1e5_m_per_s": 3.36, "resistivity_times_mean_free_path_1e-16_ohm_m2": 9.47, "lowest_plasma_frequency_eV": 3.85, "highest_plasma_frequency_eV": 4.62, "resistivity_times_mean_free_path_along_best_axis_1e-16_ohm_m2": 8.54, "resistivity_times_mean_free_path_along_worst_axis_1e-16_ohm_m2": 12.1}, "structure": {"cell": {"a": 3.934, "c": 7.855}, "sites": [["Cr", "1a", 0, 0, 0], ["Pt", "1c", 0.5, 0.5, 0], ["Pt", "1d", 0.5, 0.5, 0.5], ["Pt", "4i", 0, 0.5, 0.2405], ["Ag", "1b", 0, 0, 0.5]], "relaxed_in": "r²SCAN", "starting_structure": "a calculated one from the Alexandria database"}, "ground_state": {"method": "r²SCAN", "program": "dft", "energy_above_hull_meV_per_atom": 22, "magnetic_order": "antiferromagnetic"}, "notes_on_the_results": {"notes": ["The plasma frequency is 4.62 eV in the ab plane and 3.85 along c, with a root mean square of 4.38. On their own k-mesh, these sums have 0.99 states per eV and atom at the Fermi level.", "The resistivity times λ is 8.54 × 10⁻¹⁶ Ω m² in the ab plane and 12.1 along c, with a harmonic mean of 9.47."]}, "run_times": {"this_property": ["r²SCAN single point with band energies, 18 runs (16 atoms, 392 k-points, spin-polarised): from 34 s (bands at 44 k-points) to 77 s (bands at 160 k-points) on 16 vCPUs (AMD EPYC), summing to 17 min.", "BoltzTraP2, band interpolation and Boltzmann transport, 5 runs (16 atoms, 32 bands): from 5 s (44 irreducible k-points) to 21 s (1,377 irreducible k-points) on 4 vCPUs (AMD EPYC), summing to 51 s.", "Together these used 4.6 vCPU-hours."]}}